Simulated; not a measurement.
{"formula": "CaInSn", "space_group": "P2_1/c", "property": "orbital make-up of the electronic states", "method": {"name": "r²SCAN, with Löwdin's projections of the states", "program": "our DFT code", "known_error": "In our tests on 61 crystals, our DFT code and VASP agreed within 0.05 eV on a centre and 1 point on a share nine times in ten, but another choice of orbitals often changes a share by 10 to 60% of itself, and typically moves a centre by 0.1 eV, or by 0.3 for an early metal's d and 0.7 for a metal's p."}, "notes": ["Our DFT code projects the states on free atoms' orbitals, made orthogonal by Löwdin's method, and our own script averages over energy, so counts and shares are approximate.", "A shell's centre is the mean energy of the middle 80% of its filled states, over all its element's atoms, and its marks are the means around their 10% and 90% points. Its count includes its share of the bonds, so a formally empty shell has one too.", "Energies are from the Fermi level, and states are counted down to −17 eV. A shell may have gaps between its marks, so its centre is a mean and needn't be a level. Weight in a distant band can pull a mark far out, and the centre too.", "Densities of states are of both spins, and are converged to about 5%, except beside narrow peaks and in dips. Those at the Fermi level are averaged over about 0.1 eV, so beside a steep edge they take in its tail.", "The rest of the states lies in shells that aren't named, such as most elements' outer s, or in no orbital, as between the atoms. Most metals' empty p shells aren't projected on, so their neighbours' counts and shares take in part of that weight.", "The empty d shell of Ca is projected on for the shares, and not for the counts.", "The d shell of Ca is wide enough to take in part of the neighbours' states, so its weight at the Fermi level can be too high.", "These states are calculated without spin–orbit coupling, which would split In 5p and Sn 5p."], "caution": "The crystal's structure or ground state is in some doubt; see the notes after the results.", "values": {"filled_shells": {"In 5s": {"electrons_per_atom": 1.2, "centre_eV": -6.3, "lower_mark_eV": -9.2, "upper_mark_eV": -2.9}, "In 5p": {"electrons_per_atom": 2.3, "centre_eV": -3.35, "lower_mark_eV": -7.9, "upper_mark_eV": -1.1}, "Sn 5s": {"electrons_per_atom": 1.5, "centre_eV": -7.46, "lower_mark_eV": -9.3, "upper_mark_eV": -3.1}, "Sn 5p": {"electrons_per_atom": 3.3, "centre_eV": -2.42, "lower_mark_eV": -5.6, "upper_mark_eV": -0.8}}, "states_at_the_fermi_level_per_eV_per_atom": 0.19, "mean_states_per_eV_per_atom_in_ranges_from_the_fermi_level": {"−1.5 to 0 eV": 0.38, "−0.3 to 0 eV": 0.11, "0 to 0.3 eV": 0.35, "0 to 1.5 eV": 0.6}, "shares_at_the_fermi_level_percent": {"Ca 3d": 26, "Sn 5p": 25, "In 5p": 22, "In 5s": 13, "Sn 5s": 4, "the rest": 10}, "states_at_the_fermi_level_per_eV_per_atom_of_its_element": {"Ca 3d": 0.15, "In 5s": 0.073, "In 5p": 0.12, "Sn 5s": 0.024, "Sn 5p": 0.14}}, "structure": {"cell": {"a": 6.265, "b": 7.865, "c": 7.902, "beta": 116.23}, "sites": [["Ca", "4e", 0.2379, 0.2033, 0.3812], ["In", "4e", 0.2277, 0.5874, 0.5451], ["Sn", "4e", 0.3095, 0.5736, 0.2037]], "relaxed_in": "r²SCAN", "starting_structure": "a calculated one from the Alexandria database"}, "ground_state": {"method": "r²SCAN", "program": "our DFT code", "energy_above_hull_meV_per_atom": 76, "magnetic_order": "none"}, "notes_on_the_results": {"notes": ["Within 1.5 eV of the Fermi level the density of states, per eV and atom and averaged over about 0.1 eV, is highest (0.84) at +1.10 eV. Within 1.5 eV of the Fermi level it is lowest (0.10) at −0.15 eV.", "The remaining notes are on the crystal's structure and ground state.", "The crystal's relaxation moved far from the starting structure.", "Another structure of this formula, one built by analogy with a form of CaGaSn, in space group P6_3/mmc, lies 59 meV per atom below the crystal."]}, "run_times": {"this_property": ["Our DFT code, r²SCAN single point with density of states, 2 runs (12 atoms, 150 k-points, 990-point k-mesh for the density of states): 69 to 73 s each on 16 vCPUs (Intel Xeon).", "Of these, the runs added for the analysis of the shells (methods run: r²SCAN) used 19 vCPU-minutes.", "Of these, the runs added for the analysis of the Fermi level (methods run: r²SCAN) used 18 vCPU-minutes.", "A calculation may also rest on runs that weren't added for it."]}}